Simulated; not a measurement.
{"formula": "HfMo2O8", "space_group": "C2/c", "property": "elastic stiffness", "method": {"name": "r²SCAN, from the stresses under strains of about 1% with the atoms relaxed, at 0 K", "program": "dft", "known_error": "In our tests of r²SCAN on semiconductors and insulators without moments, the bulk modulus was typically 6% from the measured one (167 crystals), and the shear modulus 4%, mostly too high (57)."}, "notes": ["The constants are the independent ones, in Voigt's notation, with x along a and y in the plane of a and b.", "The first three moduli are a polycrystal's, as Hill's means of Reuss's and Voigt's bounds, and they give the sound speeds and the Debye temperature. The hydrostatic bulk modulus is a single crystal's, in the limit of zero pressure. The minimum conductivity is Cahill's estimate of what vibrations alone would carry in the same solid fully disordered, at high temperature, and isn't the crystal's.", "An elastically stable crystal can still have unstable vibrations.", "The values leave out spin–orbit coupling.", "The remaining notes are on the crystal's structure and ground state.", "In a wide-gap oxide of Ti, V, Nb, Ta, Mo or W, the gap in r²SCAN is typically 0 to 15% below the measured edge of absorption, by our tests."], "values": {"bulk_modulus_GPa": 107, "shear_modulus_GPa": 48.4, "young_modulus_GPa": 126, "poisson_ratio": 0.3, "elastically_stable": true, "elastic_constants_GPa": {"C11": 204, "C12": 106, "C13": 95.8, "C22": 124, "C23": 54.5, "C33": 204, "C44": 52.1, "C55": 50.8, "C66": 75.1, "C15": 7.3, "C25": 20.1, "C35": -2.9, "C46": 23.0}, "density_g_per_cm3": 5.83, "hydrostatic_bulk_modulus_GPa": 98.4, "bulk_modulus_bounds_GPa": [98.4, 116], "shear_modulus_bounds_GPa": [42.8, 54.0], "universal_anisotropy_index": 1.5, "bulk_over_shear_modulus": 2.22, "young_moduli_along_x_y_z_GPa": [99.3, 63.4, 157], "linear_compressibilities_along_x_y_z_per_TPa": [-0.27, 7.42, 3.01], "longitudinal_sound_speed_km_per_s": 5.43, "transverse_sound_speed_km_per_s": 2.88, "mean_sound_speed_km_per_s": 3.22, "debye_temperature_K": 409, "minimum_lattice_thermal_conductivity_W_per_m_K": 1.1}, "structure": {"cell": {"a": 11.455, "b": 7.881, "c": 7.444, "beta": 122.29}, "sites": [["Hf", "4e", 0, 0.0192, 0.25], ["Mo", "8f", 0.2179, 0.2781, 0.7577], ["O", "8f", 0.093, 0.1127, 0.5799], ["O", "8f", 0.1334, 0.4629, 0.6639], ["O", "8f", 0.1451, 0.2034, 0.2872], ["O", "8f", 0.1533, 0.1644, 0.9381]], "relaxed_in": "r²SCAN", "starting_structure": "a calculated one from the Materials Project"}, "ground_state": {"method": "r²SCAN", "program": "dft", "energy_above_hull_meV_per_atom": 0, "magnetic_order": "none"}, "run_times": {"this_property": ["r²SCAN relaxation in a fixed cell for the elastic constants, 9 runs (22 atoms, 72 k-points): from 23 s (3 steps) to 1.9 min (7 steps) on 16 vCPUs, summing to 10 min."]}}